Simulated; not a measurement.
{"subject": "A step of wet etching: the Si–C bond of Si(OSiH₃)(OH)₂–CH₃, attacked in water by OH⁻ with N(CH₃)₄⁺, with 3 further water molecules", "context": "The cluster is a free molecule that stands for one site of a low-k organosilicate, with no lattice to hold it. The etchant is met in concentrated TMAH. Clusters and etchants are crossed systematically, so this needn't be a workable etch, and one step's rate isn't a film's etch rate.", "cluster_smiles": "O[Si:1](O)(O[SiH3])[CH3:2]", "etchant_smiles": "[OH-:3].C[N+](C)(C)C", "numbered_atoms": "1 is the centre, 2 leaves it, and 3 or an atom like it attacks. Protons on N, O, S and halogens are free to move, so the names are of the starting forms.", "total_charge": 0, "method": {"search": "A learned potential (OrbMol-v2), with a correction for the solvent that we fitted to DFT, searched at random for the complexes, intermediates and saddles, with protons passing directly or by way of the other molecules. It kept only paths on which the named etchant breaks the named bond, though a water may bind the centre too, and which leave the cluster's other bonds whole. So an attack by another of the molecules, on another bond or on a capping group may be faster. Most of that search ran on a quicker network that we taught to copy the potential, which then refined the lowest. All structures are closed shells, so no path by way of radicals, or of the solid's own electrons and holes, was searched.", "structures_and_vibrations": "B3LYP-D4 in PySCF, in a C-PCM continuum of water with SMD's radii (but at least 2 Å for metals), then converged the lowest candidates, followed each saddle downhill to both its ends by relaxations in short steps, and gave the vibrations, by differences of its forces. Its basis is def2-SVP on H to F, and def2-TZVP on heavier atoms without the main groups' f functions, with diffuse functions on N, chalcogens and halogens. Every structure, vibration and energy here is from DFT or beyond. ", "energies": "Final energies are single points by PySCF, in the def2-TZVPD basis with density fitting, in SMD's continuum of water at 25 °C, with SMD18's radii for Br and I and at least 2 Å for each metal. Elements past Kr have def2's scalar-relativistic core potentials, and there is no other relativity, no spin–orbit coupling and no counterpoise correction. The second continuum is C-PCM, with 1.2 times the van der Waals radii (1.32 Å for H, and at least 2.4 Å for metals) and no surface tensions. The values in a vacuum are on the same structures. There most ions with two or more negative charges don't bind their last electrons, which only the basis holds in. CCSD(T) is a composite estimate of its basis limit in a vacuum, with ωB97M-V's solvation energy added: Hartree–Fock in quadruple zeta, MP2's correlation extrapolated from triple and quadruple zeta (both by PySCF), and Psi4's DLPNO-CCSD(T) less its local MP2 in triple zeta, with its normal cut-offs, but for a tight one on pairs and looser ones on triples. The bases are jun-cc-pV(n+d)Z for H, B to F and Al to Cl, cc-pwCVnZ for the d block, and aug-cc-pwCVnZ less its highest diffuse shell for the heavier p block, with core potentials from Cu on. The d block's outer cores and the heavier p block's d shells are correlated, and other cores are frozen. On 14 small reactions of ours, the local approximation was 0.014 eV (0.6% of their mean size) from canonical CCSD(T) on average, and at most 0.04 eV (3%), and bound every complex a little too weakly.", "charges_and_bond_orders": "Charges, Wiberg's bond orders (both in intrinsic atomic orbitals) and frontier levels are ωB97M-V's in SMD. Atoms are numbered by their lines in that point's own structure, and angles are in degrees.", "free_energies": "A free energy adds to each method's energy the zero-point and thermal terms of a rigid rotor and harmonic oscillator, with Grimme's free-rotor entropy for soft modes, at 1 mol/L. Each state is the lowest arrangement that was found for it, with no symmetry number or entropy of conformers, so values are for one bond. Changes of conformer and of hydrogen bonds, the moves of protons away from an intermediate's centre or within the reactants' and products' complexes, and a metal's uptake of water are all taken to be fast.", "barriers_and_rates": "The barrier is the largest rise in free energy along the path, from the separate reactants, their complex, or any intermediate that is reached before that rise's top. B3LYP-D4, with estimated thermal terms, judges which minima off the path are so reached. But where such a minimum seemed deep enough to raise the barrier, and its way in lay within about 30 kJ/mol of that top, ωB97M-V at 25 °C settles it for all methods. Every method's barrier is along the path that is lowest by ωB97M-V, which needn't be its own lowest. Rates are Eyring's, with no tunnelling or recrossing. The continuum is that of pure water at 25 °C at every temperature, which is a rough stand-in for a hot or concentrated bath, and its own entropy is counted in the energy. Bringing molecules together costs a gas's entropy here, so a barrier from the separate reactants probably grows too fast with temperature, by roughly 15 kJ/mol in 100 K, and these rates give no reliable activation energy."}, "known_errors": "These calculations missed their check against measurements, in every method. On 31 measured rates of molecules in water, ωB97M-V's barriers are 13 kJ/mol (17%) off on average, which is over a hundredfold in rate. It orders 49 of 53 clearly different pairs of molecules' rates rightly, but its differences are about as far off as the measured ones are large. Against 19 etch rates of Si, Ge and their compounds, each taken as one site's barrier, it's 27 kJ/mol (30%) off, and orders only 16 of 21 clear pairs rightly, so it doesn't predict selectivities. Its 22 activation energies are 30 kJ/mol (51%) too low on average. No molecule tested an oxidation, fluoride's attack on Si, or any bond of Si or Ge but Si–O, and nothing tested HfO₂, ZrO₂, a low-k film or any III–V compound but AlN. Water's own path also runs in such a bath, so a barrier above water's doesn't mean that this etchant slows the step. In our own tests, three new searches in place of the one, with an earlier and less thorough way of following them up, moved 102 barriers by 4 kJ/mol (6%) on average, 13 of them by over 10, and by at most 26. Converging and vibrating the structures again in a triple-zeta basis on every atom moved 21 smaller cases' barriers by 1.2 kJ/mol (1.4%) on average, and by at most 4. The forces leave out the grid's response. Adding it, on a finer grid, moved 34 structures' free energies by 0.3 kJ/mol on average (0.4% of a typical barrier), and by at most 3.", "separate_reactants": {"about": "The zero of every level is the cluster alone at 1 mol/L, and the etchant together with its waters at 1 mol/L, each in the continuum. That leaves out the coming together of C₄H₁₂N⁺ and OH⁻ from a dilute bath, whose free energy is +6 kJ/mol by ωB97M-V at 1 mol/L, from three waters round each.", "cluster": {"centre": "Si2", "centre's_charge": 1.86, "centre's_neighbours": [{"atoms": "Si2–C1", "group": "CH₃, which leaves", "length_ang": 1.839, "bond_order": 0.8, "charge": -0.94}, {"atoms": "Si2–O3", "group": "OH", "length_ang": 1.648, "bond_order": 0.75, "charge": -0.91, "hydrogen_bonds_accepted": 0, "angle_from_the_leaving_atom": 107}, {"atoms": "Si2–O4", "group": "OH", "length_ang": 1.653, "bond_order": 0.74, "charge": -0.92, "hydrogen_bonds_accepted": 0, "angle_from_the_leaving_atom": 114}, {"atoms": "Si2–O5", "group": "O(Si)", "length_ang": 1.635, "bond_order": 0.72, "charge": -1.02, "hydrogen_bonds_accepted": 0, "angle_from_the_leaving_atom": 112}], "highest_filled_eV": -10.98, "lowest_empty_eV": 0.73}, "etchant_with_its_waters": {"molecules": "C₄H₁₂N⁺ + OH⁻ + 3 H₂O", "highest_filled_eV": -9.823}}, "mechanism": "associative: the centre takes a new group, and the bond breaks afterwards", "lowest_path_found": [{"point": "the reactants' complex", "molecules": "Si₂CH₇O₃⁻ + C₄H₁₂N⁺ + 4 H₂O", "free_energy_at_25_C_kJ_per_mol": {"ωB97M-V": -12.4, "PBE0-D3(BJ)": -13.8, "r²SCAN-D4": -15.1, "LC-ωPBE-D3(BJ)": -9.2, "ωB97M-V in C-PCM": -16.5}, "energy_without_thermal_terms_by_ωB97M-V_kJ_per_mol": -84.7, "centre": "Si2", "centre's_charge": 1.77, "centre's_neighbours": [{"atoms": "Si2–C6", "group": "CH₃, which leaves", "length_ang": 1.857, "bond_order": 0.77, "charge": -0.94}, {"atoms": "Si2–O1", "group": "O", "length_ang": 1.592, "bond_order": 0.97, "charge": -1.06, "hydrogen_bonds_accepted": 2, "angle_from_the_leaving_atom": 115}, {"atoms": "Si2–O3", "group": "OH", "length_ang": 1.661, "bond_order": 0.73, "charge": -0.94, "hydrogen_bonds_accepted": 0, "angle_from_the_leaving_atom": 107}, {"atoms": "Si2–O4", "group": "O(Si)", "length_ang": 1.693, "bond_order": 0.61, "charge": -1.02, "hydrogen_bonds_accepted": 1, "angle_from_the_leaving_atom": 106}]}, {"point": "saddle 1", "what": "Between the two ends of its descents, Si2–O7 forms.", "unstable_mode_per_cm": "169i", "that_mode_mostly_changes": ["Si2–O7"], "free_energy_at_25_C_kJ_per_mol": {"ωB97M-V": 39.5, "PBE0-D3(BJ)": 45.8, "r²SCAN-D4": 37.5, "LC-ωPBE-D3(BJ)": 46.6, "ωB97M-V in C-PCM": 29.7}, "energy_without_thermal_terms_by_ωB97M-V_kJ_per_mol": -28.8, "centre": "Si2", "centre's_charge": 1.77, "centre's_neighbours": [{"atoms": "Si2–C6", "group": "CH₃, which leaves", "length_ang": 1.865, "bond_order": 0.79, "charge": -0.92}, {"atoms": "Si2–O1", "group": "OH", "length_ang": 1.661, "bond_order": 0.74, "charge": -0.92, "hydrogen_bonds_accepted": 0, "angle_from_the_leaving_atom": 120}, {"atoms": "Si2–O3", "group": "OH", "length_ang": 1.667, "bond_order": 0.71, "charge": -0.88, "hydrogen_bonds_accepted": 1, "angle_from_the_leaving_atom": 118}, {"atoms": "Si2–O4", "group": "O(Si)", "length_ang": 1.7, "bond_order": 0.62, "charge": -1.03, "hydrogen_bonds_accepted": 0, "angle_from_the_leaving_atom": 101}, {"atoms": "Si2–O7", "group": "OH", "length_ang": 2.363, "bond_order": 0.22, "charge": -0.9, "hydrogen_bonds_accepted": 2, "angle_from_the_leaving_atom": 83}]}, {"point": "intermediate 1", "what": "an adduct", "molecules": "Si₂CH₉O₄⁻ + C₄H₁₂N⁺ + 3 H₂O", "free_energy_at_25_C_kJ_per_mol": {"ωB97M-V": 23.8, "PBE0-D3(BJ)": 29.4, "r²SCAN-D4": 26.5, "LC-ωPBE-D3(BJ)": 30.1, "ωB97M-V in C-PCM": 14.6}, "energy_without_thermal_terms_by_ωB97M-V_kJ_per_mol": -55.4, "centre": "Si2", "centre's_charge": 1.76, "centre's_neighbours": [{"atoms": "Si2–C6", "group": "CH₃, which leaves", "length_ang": 1.886, "bond_order": 0.76, "charge": -0.92}, {"atoms": "Si2–O1", "group": "OH", "length_ang": 1.709, "bond_order": 0.66, "charge": -0.88, "hydrogen_bonds_accepted": 1, "angle_from_the_leaving_atom": 117}, {"atoms": "Si2–O3", "group": "OH", "length_ang": 1.706, "bond_order": 0.67, "charge": -0.87, "hydrogen_bonds_accepted": 1, "angle_from_the_leaving_atom": 120}, {"atoms": "Si2–O4", "group": "O(Si)", "length_ang": 1.821, "bond_order": 0.5, "charge": -1.04, "hydrogen_bonds_accepted": 0, "angle_from_the_leaving_atom": 93}, {"atoms": "Si2–O15", "group": "OH", "length_ang": 1.791, "bond_order": 0.53, "charge": -0.9, "hydrogen_bonds_accepted": 1, "angle_from_the_leaving_atom": 96}], "imaginary_modes_counted_as_real_per_cm": ["3i"]}, {"point": "saddle 2", "what": "Between the two ends of its descents, Si2–C6 breaks and H24 moves from O7 to C6.", "unstable_mode_per_cm": "496i", "that_mode_mostly_changes": ["C6–H24"], "free_energy_at_25_C_kJ_per_mol": {"ωB97M-V": 118.8, "PBE0-D3(BJ)": 122.5, "r²SCAN-D4": 118.5, "LC-ωPBE-D3(BJ)": 133.0, "ωB97M-V in C-PCM": 109.2}, "energy_without_thermal_terms_by_ωB97M-V_kJ_per_mol": 53.3, "centre": "Si2", "centre's_charge": 1.87, "centre's_neighbours": [{"atoms": "Si2–C6", "group": "CH₃, which leaves", "length_ang": 2.71, "bond_order": 0.2, "charge": -1.04}, {"atoms": "Si2–O1", "group": "OH", "length_ang": 1.662, "bond_order": 0.71, "charge": -0.88, "hydrogen_bonds_accepted": 1, "angle_from_the_leaving_atom": 82}, {"atoms": "Si2–O3", "group": "OH", "length_ang": 1.654, "bond_order": 0.73, "charge": -0.9, "hydrogen_bonds_accepted": 0, "angle_from_the_leaving_atom": 84}, {"atoms": "Si2–O4", "group": "O(Si)", "length_ang": 1.67, "bond_order": 0.65, "charge": -1.0, "hydrogen_bonds_accepted": 1, "angle_from_the_leaving_atom": 175}, {"atoms": "Si2–O7", "group": "OH", "length_ang": 1.649, "bond_order": 0.73, "charge": -0.93, "hydrogen_bonds_accepted": 1, "angle_from_the_leaving_atom": 72}], "other_changing_bonds": [{"atoms": "C6–H24", "length_ang": 1.76, "bond_order": 0.18}, {"atoms": "O7–H24", "length_ang": 1.044, "bond_order": 0.62}]}, {"point": "the products' complex", "molecules": "Si₂H₅O₄⁻ + C₄H₁₂N⁺ + CH₄ + 3 H₂O", "free_energy_at_25_C_kJ_per_mol": {"ωB97M-V": -111.8, "PBE0-D3(BJ)": -104.6, "r²SCAN-D4": -114.7, "LC-ωPBE-D3(BJ)": -106.2, "ωB97M-V in C-PCM": -116.0}, "energy_without_thermal_terms_by_ωB97M-V_kJ_per_mol": -169.6, "centre": "Si2", "centre's_charge": 1.87, "centre's_neighbours": [{"atoms": "Si2–C6", "group": "CH₄, which leaves", "length_ang": 4.201, "bond_order": 0, "charge": -0.67}, {"atoms": "Si2–O1", "group": "OH", "length_ang": 1.653, "bond_order": 0.73, "charge": -0.95, "hydrogen_bonds_accepted": 0}, {"atoms": "Si2–O3", "group": "OH", "length_ang": 1.664, "bond_order": 0.7, "charge": -0.93, "hydrogen_bonds_accepted": 0}, {"atoms": "Si2–O4", "group": "O(Si)", "length_ang": 1.649, "bond_order": 0.66, "charge": -1.03, "hydrogen_bonds_accepted": 0}, {"atoms": "Si2–O7", "group": "O", "length_ang": 1.583, "bond_order": 0.96, "charge": -1.08, "hydrogen_bonds_accepted": 2}], "imaginary_modes_counted_as_real_per_cm": ["5i"]}], "barrier": {"at_25_C_kJ_per_mol": {"ωB97M-V": 131.2, "PBE0-D3(BJ)": 136.2, "r²SCAN-D4": 133.6, "LC-ωPBE-D3(BJ)": 142.2, "ωB97M-V in C-PCM": 125.8}, "range_over_the_methods_kJ_per_mol": 16.4, "that_range_as_percent_of_ωB97M-V's_barrier": 13, "by_ωB97M-V_it_runs": "from the reactants' complex to saddle 2", "its_parts_by_ωB97M-V_kJ_per_mol": {"energy_in_a_vacuum": 159.9, "the_continuum": -21.9, "zero_point_energy": -8.4, "thermal_enthalpy": -0.8, "minus_T_times_entropy": 2.3}, "the_same_rise_by_the_structures'_B3LYP-D4_kJ_per_mol": 162.1}, "rates": [{"celsius": 25, "barrier_by_ωB97M-V_kJ_per_mol": 131.2, "log10_of_the_rate_per_second_with_1_mol_per_L_of_etchant_with_its_parts_together": {"ωB97M-V": -10.2, "PBE0-D3(BJ)": -11.1, "r²SCAN-D4": -10.6, "LC-ωPBE-D3(BJ)": -12.1, "ωB97M-V in C-PCM": -9.2}}, {"celsius": 80, "barrier_by_ωB97M-V_kJ_per_mol": 131.5, "log10_of_the_rate_per_second_with_1_mol_per_L_of_etchant_with_its_parts_together": {"ωB97M-V": -6.6, "PBE0-D3(BJ)": -7.3, "r²SCAN-D4": -6.9, "LC-ωPBE-D3(BJ)": -8.4, "ωB97M-V in C-PCM": -5.8}}], "net_reaction": {"about": "That bond's reaction with the neutral reagent, between separate molecules in the continuum with no explicit water, each at 1 mol/L but for water, which is pure. Against eight measured equilibria, ωB97M-V's net reactions are 28 kJ/mol (109%) too favourable for the four in which HF replaces a borate's OH, and 6 (47%) off on average for the rest.", "smiles": "C[Si](O)(O)O[SiH3] + O >> C + O[Si](O)(O)O[SiH3]", "free_energy_at_25_C_kJ_per_mol": {"ωB97M-V": -99.1, "PBE0-D3(BJ)": -93.6, "r²SCAN-D4": -103.5, "LC-ωPBE-D3(BJ)": -94.5, "CCSD(T)": -100.4, "ωB97M-V in C-PCM": -107.3}, "energy_without_thermal_terms_by_ωB97M-V_kJ_per_mol": -87.7}, "starts_in_the_search": 7372, "doubts": ["Some of these results are doubtful; see the notes after them."], "series": ["Si–CH₃, with OH or OSiH₃ on the centre, in which what changes is the number of OSiH₃ groups on the centre", "Si(OSiH₃)(OH)₂–CH₃ with each etchant"], "structures_ang": {"the separate cluster": ["C -0.397 -0.706 -1.971", "Si 0.187 -0.639 -0.228", "O 1.637 -1.423 -0.179", "O -0.876 -1.294 0.856", "O 0.368 0.902 0.288", "Si 0.000 2.008 1.450", "H -0.552 -1.749 -2.290", "H -1.351 -0.166 -2.078", "H 0.341 -0.245 -2.646", "H 2.095 -1.509 0.671", "H -1.137 -2.221 0.750", "H 0.542 1.575 2.761", "H 0.614 3.298 1.059", "H -1.471 2.168 1.558"], "the reactants' complex": ["O 0.419 2.044 -0.332", "Si 1.374 1.790 0.916", "O 2.907 1.305 0.500", "O 0.746 0.533 1.860", "Si 1.384 -0.701 2.745", "C 1.568 3.236 2.066", "O 0.965 1.253 -2.734", "C -1.636 -2.017 0.536", "N -1.278 -1.937 -0.918", "C 0.207 -1.797 -1.060", "C -1.953 -0.746 -1.529", "C -1.733 -3.184 -1.614", "O 3.134 -0.104 -1.855", "O -1.996 1.232 2.385", "O -2.085 2.661 -0.010", "H 0.255 0.650 -2.999", "H 3.018 0.774 -0.326", "H 0.285 -1.300 3.539", "H 1.969 -1.741 1.865", "H 2.439 -0.203 3.664", "H 2.220 2.984 2.918", "H 0.588 3.541 2.467", "H 2.006 4.102 1.544", "H 0.720 1.559 -1.793", "H -1.322 -1.086 1.019", "H -1.115 -2.875 0.977", "H -2.721 -2.141 0.622", "H 0.520 -0.885 -0.543", "H 0.450 -1.732 -2.126", "H 0.685 -2.675 -0.609", "H -1.688 -0.704 -2.592", "H -1.602 0.154 -1.012", "H -3.037 -0.861 -1.409", "H -1.234 -4.043 -1.151", "H -1.461 -3.109 -2.674", "H -2.821 -3.267 -1.503", "H 3.913 0.166 -2.364", "H 2.365 0.351 -2.292", "H -1.073 0.927 2.281", "H -2.144 1.766 1.571", "H -2.136 3.619 0.119", "H -1.099 2.460 -0.148"], "saddle 1": ["O 0.245 1.500 1.555", "Si -0.440 0.106 2.146", "O -0.633 -1.160 1.079", "O 0.979 -0.506 2.854", "Si 2.582 -0.215 2.828", "C -1.567 0.189 3.629", "O -2.353 0.932 1.031", "C 0.234 -1.448 -2.530", "N 0.799 -0.060 -2.481", "C 1.417 0.276 -3.804", "C 1.842 0.015 -1.407", "C -0.297 0.918 -2.178", "O 1.289 -3.047 0.620", "O -2.930 -0.978 -0.556", "O -1.569 3.177 0.102", "H -0.328 2.125 1.069", "H -1.418 -1.172 0.492", "H 3.125 -0.127 1.447", "H 2.919 1.052 3.532", "H 3.272 -1.329 3.528", "H -1.055 -0.182 4.530", "H -2.475 -0.415 3.474", "H -1.888 1.225 3.819", "H -3.043 1.057 1.696", "H -0.213 -1.675 -1.557", "H 1.050 -2.147 -2.749", "H -0.526 -1.486 -3.318", "H 2.216 -0.447 -4.009", "H 0.641 0.218 -4.576", "H 1.826 1.292 -3.749", "H 2.244 1.035 -1.381", "H 2.635 -0.705 -1.641", "H 1.371 -0.232 -0.452", "H -0.728 0.667 -1.206", "H -1.056 0.844 -2.965", "H 0.134 1.925 -2.154", "H 0.604 -2.360 0.810", "H 1.508 -3.417 1.487", "H -3.659 -1.492 -0.182", "H -2.832 -0.159 0.055", "H -1.911 3.887 0.664", "H -2.012 2.318 0.448"], "intermediate 1": ["O 0.196 -0.427 2.047", "Si -1.439 -0.233 1.589", "O -1.900 0.565 0.154", "O -1.276 -1.760 0.612", "Si -1.994 -3.180 0.342", "C -2.749 -0.967 2.728", "O 2.138 1.529 2.081", "C 2.511 -1.021 -1.003", "N 1.689 -0.274 -2.010", "C 2.497 -0.057 -3.252", "C 1.283 1.052 -1.438", "C 0.463 -1.072 -2.342", "O -1.604 3.149 -0.737", "O 0.084 3.404 1.522", "O -1.437 1.392 2.342", "H 0.539 -1.275 1.730", "H -1.924 -0.054 -0.588", "H -1.870 -4.118 1.497", "H -3.451 -3.044 0.049", "H -1.366 -3.844 -0.834", "H -2.996 -0.327 3.589", "H -3.682 -1.133 2.162", "H -2.432 -1.950 3.114", "H 1.474 0.800 2.081", "H 2.799 -1.986 -1.436", "H 3.400 -0.424 -0.768", "H 1.904 -1.170 -0.104", "H 3.387 0.530 -2.992", "H 1.881 0.487 -3.978", "H 2.788 -1.035 -3.653", "H 0.692 0.876 -0.535", "H 0.683 1.584 -2.185", "H 2.189 1.619 -1.199", "H -0.135 -0.504 -3.064", "H -0.103 -1.242 -1.420", "H 0.780 -2.028 -2.777", "H 1.588 2.315 1.883", "H -1.762 2.218 -0.452", "H -0.980 3.466 -0.052", "H -0.047 4.136 2.143", "H -1.310 1.344 3.299", "H -0.506 2.660 1.857"], "saddle 2": ["O 0.245 2.225 2.764", "Si -0.475 1.244 1.632", "O -2.072 1.562 1.336", "O 0.193 1.891 0.245", "Si -0.274 2.968 -0.913", "C -1.431 -0.002 3.841", "O 0.025 -0.326 1.575", "C -0.635 -2.241 -3.522", "N -0.556 -1.611 -2.165", "C -1.827 -0.867 -1.886", "C 0.600 -0.658 -2.121", "C -0.366 -2.677 -1.128", "O 2.957 1.178 0.013", "O 3.046 2.604 2.455", "O 2.434 -1.394 0.933", "H 0.034 1.926 3.663", "H -2.653 1.208 2.027", "H -0.697 4.251 -0.298", "H -1.391 2.427 -1.724", "H 0.898 3.202 -1.788", "H -0.997 0.535 4.710", "H -2.509 0.261 3.829", "H -1.401 -1.076 4.123", "H -0.450 -0.536 2.480", "H -0.776 -1.448 -4.266", "H -1.484 -2.935 -3.536", "H 0.302 -2.779 -3.711", "H -2.662 -1.576 -1.926", "H -1.757 -0.416 -0.890", "H -1.948 -0.088 -2.647", "H 1.522 -1.220 -2.312", "H 0.450 0.105 -2.893", "H 0.633 -0.197 -1.130", "H -0.323 -2.198 -0.144", "H -1.213 -3.370 -1.182", "H 0.573 -3.203 -1.339", "H 2.013 1.434 -0.016", "H 2.918 0.232 0.285", "H 2.084 2.529 2.629", "H 3.155 2.112 1.612", "H 1.533 -1.055 1.170", "H 2.281 -2.022 0.212"], "the products' complex": ["O -1.905 1.510 2.527", "Si -0.341 1.289 2.042", "O 0.565 2.324 2.980", "O -0.169 1.946 0.540", "Si -0.264 3.284 -0.392", "C -3.117 0.826 -1.077", "O 0.129 -0.222 2.082", "C 2.382 0.094 -0.909", "N 1.634 -1.039 -1.546", "C 0.179 -0.687 -1.637", "C 2.177 -1.288 -2.920", "C 1.796 -2.274 -0.712", "O -3.587 -0.639 2.162", "O 2.599 -0.903 2.673", "O -1.462 -2.150 1.396", "H -2.532 0.760 2.384", "H 0.607 2.125 3.926", "H -0.172 2.876 -1.814", "H -1.547 4.000 -0.173", "H 0.855 4.211 -0.085", "H -2.517 0.050 -0.584", "H -3.322 1.634 -0.360", "H -2.558 1.229 -1.933", "H -4.066 0.395 -1.427", "H 1.966 0.266 0.088", "H 3.441 -0.183 -0.844", "H 2.256 0.987 -1.533", "H 0.077 0.216 -2.249", "H -0.354 -1.527 -2.099", "H -0.194 -0.501 -0.626", "H 3.240 -1.543 -2.834", "H 1.619 -2.117 -3.370", "H 2.050 -0.375 -3.514", "H 2.863 -2.516 -0.652", "H 1.393 -2.074 0.287", "H 1.244 -3.091 -1.191", "H -2.895 -1.265 1.820", "H -4.179 -0.484 1.411", "H 1.655 -0.625 2.460", "H 2.657 -0.861 3.638", "H -1.393 -2.255 0.436", "H -0.811 -1.405 1.629"]}, "notes_on_the_results": {"doubts": ["The structures' own method gives a barrier 31 kJ/mol higher, so ωB97M-V's own saddle may lie elsewhere."]}, "run_times": ["search by a learned potential (OrbMol-v2) plus a model of solvation (42 atoms): 1,583 s on 32 vCPUs (AMD EPYC).", "convergence of saddles, with the descents to their ends, by B3LYP-D4 in C-PCM water, in PySCF, 2 runs (42 atoms): 1,845 to 2,120 s each on 16 vCPUs (AMD EPYC).", "relaxation of the lowest candidates by B3LYP-D4 in C-PCM water, in PySCF, 3 runs (42 atoms): 1,073 to 1,367 s each on 16 vCPUs (AMD EPYC).", "vibrations by B3LYP-D4 in C-PCM water, in PySCF, 10 runs (42 atoms): 804 to 1,520 s each on 32 vCPUs (AMD EPYC, Intel Xeon).", "search by a learned potential (OrbMol-v2) plus a model of solvation, 3 runs (12 to 28 atoms): 74 to 2,044 s each on 16 vCPUs (AMD EPYC, Intel Xeon).", "relaxation of the lowest candidates by B3LYP-D4 in C-PCM water, in PySCF, 4 runs (3 to 14 atoms): 17 to 195 s each on 4 vCPUs (AMD EPYC).", "vibrations by B3LYP-D4 in C-PCM water, in PySCF, 4 runs (3 to 14 atoms): 7 to 393 s each on 4 vCPUs (AMD EPYC).", "relaxation of the lowest candidates by B3LYP-D4 in C-PCM water, in PySCF (28 atoms): 419 s on 8 vCPUs (AMD EPYC).", "vibrations by B3LYP-D4 in C-PCM water, in PySCF (28 atoms): 659 s on 16 vCPUs (AMD EPYC).", "search by a learned potential (OrbMol-v2) plus a model of solvation, 2 runs (3 to 5 atoms): 10 to 12 s each on 4 vCPUs (AMD EPYC).", "def2-TZVPD single points in PySCF, in four functionals in SMD water, and in ωB97M-V also in C-PCM and a vacuum, 5 runs (42 atoms): 1,284 to 2,274 s each on 8 vCPUs (AMD EPYC).", "def2-TZVPD single points in PySCF, in four functionals in SMD water, and in ωB97M-V also in C-PCM and a vacuum, 5 runs (3 to 28 atoms): 18 to 758 s each on 4 vCPUs (AMD EPYC)."]}